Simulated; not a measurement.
{"formula": "NiRh4Ga3", "space_group": "R-3m", "property": "electric field gradients and quadrupole couplings", "method": {"name": "r²SCAN", "program": "our DFT code", "known_error": "In our tests on 74 crystals, none a known magnet or with a U, 83 quadrupole couplings lay typically 10% from the measured ones, but small ones can be far off, and in four salts with nearly degenerate d orbitals Fe's Mössbauer splittings were mostly 1.6 to 3 times too large."}, "notes": ["The gradients are for atoms at rest. Vzz is the tensor's principal value of largest size. A coupling is the size of eQVzz/h, for the isotope's tabulated quadrupole moment Q (Stone, IAEA, INDC(NDS)-0833, 2021). A site's number counts its element's sites in the structure's order.", "The gradient at Ni is less sure than the known error says. In our repeats of gradients over 0.3 × 10²¹ V/m² that passed our other checks, our DFT code's and VASP's sizes differed by over a quarter at 17 of 48 sites of Ni and 12 of 44 of Ir, against 4% of all others.", "The gradients are those of the magnetic state, whose order, uneven filling of the orbitals or slight distortion can give a site a gradient or an asymmetry that the structure's symmetry forbids. Where it makes a site's atoms differ, the largest is given. An NQR line leaves out the hyperfine field of that order, which would split it.", "The remaining notes are on the crystal's structure and ground state.", "r²SCAN can give a metal moments that are too large, or that the real one lacks, and can choose the wrong order."], "caution": "Some of these results are doubtful; see the notes after them.", "values": {"sites": {"Ni": {"Vzz_1e21_V_per_m2": 7.6, "asymmetry": 0.0, "isotope": "61Ni", "quadrupole_coupling_size_MHz": 29.8, "highest_NQR_line_MHz": 14.9}, "Rh1": {"Vzz_1e21_V_per_m2": -0.03}, "Rh2": {"Vzz_1e21_V_per_m2": 2.15, "asymmetry": 0.0}, "Ga1": {"Vzz_1e21_V_per_m2": -0.85, "asymmetry": 0.0, "Vzz_axis": "along c (towards a neighbouring Rh)", "isotope": "69Ga", "quadrupole_coupling_size_MHz": 3.53, "highest_NQR_line_MHz": 1.76}, "Ga2": {"Vzz_1e21_V_per_m2": 1.41, "asymmetry": 0.0, "Vzz_axis": "along c (towards a neighbouring Rh)", "isotope": "69Ga", "quadrupole_coupling_size_MHz": 5.84, "highest_NQR_line_MHz": 2.92}}}, "structure": {"cell": {"a": 4.21, "c": 20.706}, "sites": [["Ni", "3a", 0, 0, 0], ["Rh", "6c", 0, 0, 0.1262], ["Rh", "6c", 0, 0, 0.3775], ["Ga", "3b", 0, 0, 0.5], ["Ga", "6c", 0, 0, 0.2549]], "relaxed_in": "r²SCAN", "starting_structure": "a guess, made by putting other elements into another crystal's structure, and relaxing or resizing it with learned potentials"}, "ground_state": {"method": "r²SCAN", "program": "our DFT code", "energy_above_hull_meV_per_atom": 0, "magnetic_order": "ferromagnetic"}, "notes_on_the_results": {"notes": ["By Löwdin's projections, Ga1's p orbital along the axis of Vzz holds 0.73 electrons, and the two across it 0.72 each on average; Ga2's p orbital along the axis of Vzz holds 0.75 electrons, and the two across it 0.77 each on average. These counts move charge from anions to cations, so they compare only between sites with like neighbours, and to about 0.03 electron. In our tests an imbalance of under 0.2 electron followed the gradient poorly.", "At Ni, Rh1 and Rh2, a coarser mesh of k-points may change the gradient by up to a quarter, or by 0.04 × 10²¹ V/m² where it is small.", "At Rh1 the asymmetry comes out as 0.00. Only Vzz is given as a value, and it shows only that the gradient is near zero, since in a metal so small a one may be mostly the k-mesh's noise.", "The remaining notes are on the crystal's structure and ground state.", "Learned potentials relaxed some other structures of this formula and put them higher, and DFT didn't calculate them, so one may still be lower.", "A non-collinear magnetic order, of which none was calculated, is likely to be lower."]}, "run_times": {"this_property": ["Our DFT code, r²SCAN single point with electric field gradients, 2 runs (8 atoms, spin-polarised): 44 s (2,025 k-points) and 94 s (4,000 k-points) on 16 vCPUs (AMD EPYC).", "Our DFT code, r²SCAN single point (8 atoms, 864 k-points, spin-polarised): 79 s on 4 vCPUs (AMD EPYC).", "Together these used 42 vCPU-minutes."]}}